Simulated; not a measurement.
{"conductor": "RuAl (CsCl type)", "grain_boundary": "asymmetric 52.2° boundary (3 -4 0)/(2 -11 10) (Σ75)", "guest": "S", "series": ["3.0 guests per nm² at the asymmetric 52.2° boundary (3 -4 0)/(2 -11 10) (Σ75) of RuAl (CsCl type)"], "method_of_the_energies": "Plane-wave PAW DFT in our DFT code, at 0 K, without vibrations or spin–orbit coupling. The periodic cell has 314 atoms, and two boundaries about 16 Å apart, which an inversion makes alike. r²SCAN relaxed its atoms (to 0.015 eV/Å, on a coarser mesh, and without the program's test for saddles) and its third vector. The energies are single points on a mesh of 16 k-points in the whole zone, in a single layer along the normal, with a Gaussian smearing of 0.15 eV extrapolated to none, and with the search for lower electronic states on. Those in PBEsol and RPBE are on r²SCAN's structures, scaled evenly to each method's own bulk volume. The plane waves fade out smoothly around 540 eV in r²SCAN, 510 eV in PBEsol and 510 eV in RPBE. The segregation energy is the mean cost of moving a guest to the boundary from the perfect crystal, so a negative one favours the boundary. In the perfect crystal the guest is taken as an added atom, and has the lowest of 2 forms that r²SCAN relaxed, in holes that a learned potential proposed. That cell is fixed, and has 144 sites and 70 k-points. Any of the host's formula units that are gained or lost count at the bulk's energy. The clean boundary has the same cutoffs and k-points.", "method_of_the_resistance": "Landauer transmission at zero bias between two semi-infinite perfect crystals, from plane-wave PAW DFT in our DFT code, in r²SCAN, PBEsol and LAK (the meta-GGA of Lebeda, Aschebrock and Kümmel), all on one structure. The junction's potential comes from a slab of 460 atoms, with about 15 Å or more of each crystal, k-points that span 38 Å or more, a Gaussian smearing of 0.1 eV and no search for lower electronic states. Each crystal's potential comes from a bulk run of its own. The plane waves fade out smoothly around 540 eV in r²SCAN, 510 eV in PBEsol and 570 eV in LAK. The conductance per area, G, is averaged over the electrons' energies at 300 K, with the atoms at rest, and is summed over 50 inequivalent k-points in r²SCAN, on a fixed mesh of 12×8. With G₁ and G₂ the perfect crystals' ballistic conductances, the specific resistance is 1/G − (1/G₁ + 1/G₂)/2, a formula that takes the arriving electrons' directions to be randomised. 1 fΩ m² is 10⁻¹⁵ Ω m². The junction is one boundary of the periodic cell, cut midway to the next on each side, and not relaxed again. The program's second, refined self-consistent run was left out.", "structure_found_by": "The clean boundary is the lowest that r²SCAN relaxed after a search on learned potentials. Each of its repeats was given 4 guests. 4 independent searches, and one more from their best, made 11,191 trials on the learned NEP89 and PET-MAD-XS, many with annealing, that varied the guests' places and the host's atoms. The learned PET-MAD ranked the best, and another learned potential annealed the lowest again. r²SCAN relaxed 19 candidates, and this is the lowest that ended soundly, as the relaxation's mesh ranked them. No larger repeat was tried, and the search kept the boundary to a layer about 10 Å thick. The host could rebuild, so the added resistance includes any change of the host's own form, and the segregation energy any gain that the clean boundary's search had missed.", "tests": "For three lone O and C atoms at such boundaries in Ru and Cu, finer meshes at the boundary changed the segregation energy by at most 0.025 eV (2.5%). A finer sum over k-points, with 15 Å of each crystal in place of 11, changed the added resistance by at most 3% of itself. Thicker grains weren't tested with a guest. Without one, grains about 1.7 times as thick changed the resistance by 7% in MoSi2, by 4% in Cu and by under 2% in seven other conductors. On 15 ordered grain boundaries in 11 conductors, 25 Å of each crystal in the slab changed the resistance by at most 0.5%. As a second code, SIESTA with TBtrans repeated 21 of our smaller general boundaries and faults in PBEsol, on the same structures and by the same formula. Of those, 9 had guests, and all were drawn at random. Our DFT code's whole resistance differed from SIESTA's by a median 0.9%, and by at most 19%.", "lab_check": "We found no usable measurement of what a known amount of an impurity adds to a boundary's resistance. On elemental metals' clean boundaries this method missed its lab check, as in earlier studies, since real polycrystals resisted up to several times as much. These energies haven't been compared with measurements.", "geometry": {"chosen": "At random, from the boundaries with unlike planes on the two sides that fit a small periodic cell, are turned by over 15° and lie over 10° from a symmetric one, leaving out those near Σ3 to Σ11. It stands for a general boundary, but isn't a draw from a real film's.", "lower grain": {"plane": "(3 -4 0)", "along_x": "[0 0 -1]"}, "upper grain": {"plane": "(2 -11 10)", "along_x": "[-1 -2 -2]"}, "disorientation_deg": 52.2, "that_smallest_equivalent_rotation's_axis_from_the_boundary's_normal_deg": 90, "sigma": 75, "largest_strain_of_either_grain_in_the_plane_percent": 0.0, "r²SCAN_lattice_constants_A": [2.983, 2.983, 2.983]}, "doubts": ["Some of these results are doubtful; see the notes after them."], "guests_per_nm2": 3.0, "resistance": {"r²SCAN": {"specific_resistance_fOhm_m2": 1.66, "conductance_per_fOhm_m2": 0.4168, "perfect_crystal's_ballistic_conductance_per_fOhm_m2": {"lower grain": 1.36, "upper grain": 1.36}, "percent_of_channels_reflected": {"lower grain": 69.3, "upper grain": 69.4}, "percent_that_must_reflect_for_want_of_a_channel_at_the_same_wavevector_of_this_cell": {"lower grain": 4.0, "upper grain": 4.0}, "change_in_the_resistance_on_every_other_k_point_percent": -0.3}, "PBEsol": {"specific_resistance_fOhm_m2": 1.58, "conductance_per_fOhm_m2": 0.4323, "perfect_crystal's_ballistic_conductance_per_fOhm_m2": {"lower grain": 1.36, "upper grain": 1.37}, "percent_of_channels_reflected": {"lower grain": 68.2, "upper grain": 68.4}, "percent_that_must_reflect_for_want_of_a_channel_at_the_same_wavevector_of_this_cell": {"lower grain": 4.0, "upper grain": 4.0}, "change_in_the_resistance_on_every_other_k_point_percent": -0.1}, "LAK": {"specific_resistance_fOhm_m2": 1.76, "conductance_per_fOhm_m2": 0.4004, "perfect_crystal's_ballistic_conductance_per_fOhm_m2": {"lower grain": 1.35, "upper grain": 1.36}, "percent_of_channels_reflected": {"lower grain": 70.4, "upper grain": 70.6}, "percent_that_must_reflect_for_want_of_a_channel_at_the_same_wavevector_of_this_cell": {"lower grain": 4.0, "upper grain": 4.0}, "change_in_the_resistance_on_every_other_k_point_percent": 0.4}}, "its_range_across_methods_as_percent_of_their_mean": 10.8, "resistivity_that_one_such_boundary_across_a_line_every_10_nm_would_add_uOhm_cm": {"r²SCAN": 16.6, "PBEsol": 15.8, "LAK": 17.6}, "the_clean_boundary": {"r²SCAN_energy_J_m2": 1.7, "specific_resistance_fOhm_m2": {"r²SCAN": 1.34, "PBEsol": 1.28, "LAK": 1.41}}, "added_resistance": {"fOhm_m2": {"r²SCAN": 0.323, "PBEsol": 0.301, "LAK": 0.347}, "as_percent_of_the_clean": {"r²SCAN": 24.1, "PBEsol": 23.5, "LAK": 24.6}, "agreement": "Every method has the resistance rise.", "fOhm_m2_on_every_other_k_point": {"r²SCAN": 0.327, "PBEsol": 0.307, "LAK": 0.354}}, "the_boundary": {"about": "In r²SCAN, against the perfect crystal with as many atoms. An atom is disturbed if its dozen or so nearest neighbours lie, as a root mean square, over 0.26 Å from their places on either side, where one of the wrong element counts as missing. Those counts, the distances and the holes are of the host's atoms alone. A guest's neighbours reach to 1.25 times its shortest bond to another element, allowing for the atoms' sizes.", "guests": [{"height_over_the_boundary's_plane_A": -0.6, "neighbours_A": [["Ru", 2.27], ["Ru", 2.29], ["Ru", 2.31], ["Ru", 2.36], ["Ru", 2.4], ["Ru", 2.42]], "Voronoi_volume_A3": 12.1}, {"height_over_the_boundary's_plane_A": 0.5, "neighbours_A": [["Ru", 2.19], ["Al", 2.28], ["Ru", 2.29], ["Ru", 2.3], ["Ru", 2.36], ["Al", 2.38]], "Voronoi_volume_A3": 13.2}, {"height_over_the_boundary's_plane_A": 0.6, "neighbours_A": [["Ru", 2.24], ["Ru", 2.25], ["Ru", 2.26], ["Ru", 2.31], ["Ru", 2.31]], "Voronoi_volume_A3": 12.4}, {"height_over_the_boundary's_plane_A": -0.7, "neighbours_A": [["Ru", 2.23], ["Al", 2.29], ["Ru", 2.33], ["Ru", 2.33], ["Ru", 2.4]], "Voronoi_volume_A3": 13.5}], "the_guest_in_the_bulk": {"sort": "an added atom", "neighbours_A": [["Al", 2.1], ["Al", 2.1], ["Ru", 2.22], ["Ru", 2.22], ["Ru", 2.22], ["Ru", 2.22]], "Voronoi_volume_A3": 10.3}, "host's_atoms_gained_by_each_repeat": -2, "with_the_guests": {"repeat's_area_A2": 133.5, "excess_volume_A3_per_A2": 0.71, "disturbed_atoms_per_nm2": 35.2, "thickness_of_their_layer_A": 5.4, "change_in_pairs_within_2.78_A_per_nm2": {"Al–Al": 3.7, "Al–Ru": -39.0, "Ru–Ru": 5.2}, "shortest_distances_A": {"Al–Al": {"here": 2.48, "in_the_bulk": 2.98}, "Al–Ru": {"here": 2.37, "in_the_bulk": 2.58}, "Ru–Ru": {"here": 2.44, "in_the_bulk": 2.98}}, "roomiest_hole's_distance_to_its_atoms_A": {"here": 2.39, "in_the_bulk": 1.67}}, "clean": {"repeat's_area_A2": 133.5, "excess_volume_A3_per_A2": 0.36, "disturbed_atoms_per_nm2": 35.2, "thickness_of_their_layer_A": 5.2, "change_in_pairs_within_2.78_A_per_nm2": {"Al–Al": 6.7, "Al–Ru": -33.0, "Ru–Ru": 10.5}, "shortest_distances_A": {"Al–Al": {"here": 2.46, "in_the_bulk": 2.98}, "Al–Ru": {"here": 2.38, "in_the_bulk": 2.58}, "Ru–Ru": {"here": 2.37, "in_the_bulk": 2.98}}, "roomiest_hole's_distance_to_its_atoms_A": {"here": 2.21, "in_the_bulk": 1.67}}}, "structure": {"repeat_in_the_plane_A": [[8.9491, 0.0, 0.0], [-2.983, 14.9152, 0.0]], "lower_crystal": {"fills_the_heights_below_A": -0.149, "vectors_A": [[-2.983, 0.0, 0.0], [0.0, -14.9152, 0.0], [0.0, -4.1763, 0.5966]], "atoms_A": [["Ru", 4.475, 7.458, 0.0], ["Al", 2.983, 9.546, -0.298]]}, "atoms_between_A": [["Ru", 4.483, 7.456, 0.0], ["Ru", 1.484, 7.459, 0.0], ["Ru", -1.492, 7.458, 0.0], ["Al", 5.98, 5.362, 0.267], ["Al", -0.01, 5.364, 0.269], ["Al", 2.977, 5.366, 0.27], ["Ru", 7.457, 3.274, 0.57], ["Ru", 1.484, 3.279, 0.571], ["Ru", 4.471, 3.277, 0.571], ["Al", 2.965, 1.192, 0.892], ["Al", 5.967, 1.192, 0.895], ["Al", -0.002, 1.193, 0.902], ["Ru", -1.507, 14.016, 1.189], ["Ru", 1.491, 14.02, 1.192], ["Ru", 4.475, 14.017, 1.194], ["Al", -0.006, 11.939, 1.525], ["Al", 2.984, 11.934, 1.526], ["Al", 5.972, 11.931, 1.533], ["Ru", 1.494, 9.85, 1.81], ["Ru", 4.485, 9.846, 1.821], ["Ru", -1.48, 9.85, 1.826], ["Al", 2.991, 7.75, 2.072], ["Al", 5.999, 7.756, 2.086], ["Al", -0.001, 7.753, 2.089], ["Ru", 4.497, 5.661, 2.341], ["Ru", 1.486, 5.656, 2.35], ["Ru", 7.462, 5.656, 2.372], ["Al", 5.97, 3.569, 2.662], ["Al", 2.972, 3.577, 2.664], ["Al", -0.019, 3.572, 2.666], ["Ru", 4.445, 1.49, 2.96], ["Ru", 7.452, 1.492, 2.986], ["Ru", 1.464, 1.492, 2.996], ["Al", -0.051, 14.318, 3.254], ["Al", 2.991, 14.318, 3.278], ["Al", 5.942, 14.312, 3.287], ["Ru", 1.477, 12.242, 3.617], ["Ru", 4.472, 12.23, 3.618], ["Ru", -1.488, 12.237, 3.634], ["Al", 2.986, 10.166, 3.919], ["Al", 0.018, 10.151, 3.933], ["Al", 6.009, 10.163, 3.935], ["Ru", 4.522, 8.055, 4.14], ["Ru", 1.511, 8.05, 4.154], ["Ru", -1.451, 8.043, 4.199], ["Al", 3.027, 5.965, 4.368], ["Al", 0.002, 5.963, 4.444], ["Al", 5.988, 5.97, 4.456], ["Ru", 4.475, 3.906, 4.739], ["Ru", 1.459, 3.876, 4.747], ["Ru", 7.443, 3.876, 4.785], ["Al", 5.904, 1.795, 5.001], ["Al", 2.947, 1.809, 5.067], ["Al", -0.032, 1.813, 5.127], ["Ru", 1.412, 14.616, 5.294], ["Ru", -1.561, 14.624, 5.394], ["Ru", 4.451, 14.642, 5.401], ["Al", 2.948, 12.543, 5.687], ["Al", 5.955, 12.537, 5.713], ["Al", -0.001, 12.532, 5.762], ["Ru", 4.505, 10.493, 6.029], ["Ru", 1.515, 10.46, 6.073], ["Ru", -1.408, 10.446, 6.091], ["Al", 3.061, 8.406, 6.096], ["Al", 6.018, 8.433, 6.166], ["Al", 0.103, 8.334, 6.264], ["Ru", 1.668, 6.224, 6.468], ["Ru", 7.446, 6.222, 6.667], ["Ru", 4.522, 6.325, 6.682], ["Al", 2.974, 3.975, 6.69], ["Al", 5.937, 4.168, 6.801], ["Al", -0.058, 4.131, 6.847], ["Al", 5.736, -0.005, 7.229], ["Ru", 7.269, 2.076, 7.236], ["Ru", 4.506, 2.149, 7.253], ["Al", 2.904, 0.096, 7.259], ["Ru", 1.415, 2.152, 7.364], ["Al", -0.006, 0.092, 7.481], ["Ru", 4.353, 13.059, 7.865], ["Ru", -1.569, 12.797, 7.965], ["Ru", 1.363, 12.896, 8.001], ["Al", 6.067, 10.498, 8.043], ["Al", 3.038, 10.846, 8.064], ["Al", 0.164, 10.604, 8.263], ["S", 2.99, 5.622, 8.287], ["Ru", 1.904, 8.561, 8.345], ["Ru", 4.49, 8.651, 8.348], ["S", 6.043, 6.801, 8.361], ["Al", 0.284, 6.492, 8.368], ["Ru", -1.27, 8.503, 8.486], ["Ru", 4.122, 0.683, 9.42], ["Ru", 8.265, 2.172, 9.464], ["S", 5.635, 12.34, 9.489], ["Al", 6.763, 0.115, 9.499], ["S", -0.191, 13.716, 9.5], ["Ru", 3.181, 3.571, 9.524], ["Al", 5.713, 2.879, 9.592], ["Ru", 7.173, 5.091, 9.608], ["Al", 1.701, 1.476, 9.705], ["Al", 0.688, 4.175, 10.01], ["Ru", 2.071, 6.286, 10.206], ["Al", 4.618, 5.587, 10.336], ["Ru", 5.991, 7.702, 10.462], ["Ru", 1.002, 9.183, 10.554], ["Ru", 5.065, 10.429, 10.64], ["Al", -0.44, 7.109, 10.659], ["Al", 3.488, 8.382, 10.661], ["Ru", 0.186, 11.915, 10.788], ["Al", -1.416, 9.78, 10.806], ["Al", 2.601, 11.171, 11.007], ["Ru", 4.246, 13.172, 11.109], ["Al", 1.79, 13.996, 11.402], ["Al", -2.176, 12.618, 11.44], ["Ru", -0.742, 14.662, 11.456], ["Al", 8.674, 0.477, 11.534], ["Ru", 6.196, 1.176, 11.578], ["Al", 3.698, 1.878, 11.719], ["Al", 7.653, 3.26, 11.841], ["Ru", 1.202, 2.546, 11.856], ["Ru", 5.178, 3.903, 11.955], ["Al", 2.67, 4.607, 12.128], ["Ru", 0.167, 5.319, 12.241], ["Al", 6.614, 5.995, 12.317], ["Ru", 4.096, 6.711, 12.487], ["Al", 1.596, 7.456, 12.557], ["Ru", -0.904, 8.149, 12.747], ["Al", 5.563, 8.833, 12.757], ["Ru", 3.097, 9.518, 12.828], ["Al", 0.643, 10.232, 12.965], ["Ru", -1.823, 10.884, 13.047], ["Al", 4.641, 11.579, 13.129], ["Ru", 2.167, 12.311, 13.201], ["Al", -0.293, 12.989, 13.374], ["Ru", 6.133, 13.726, 13.469], ["Al", 3.668, 14.398, 13.496], ["Ru", 4.174, 0.188, 13.638], ["Al", 1.668, 0.886, 13.783], ["Ru", 8.138, 1.576, 13.802], ["Al", 5.656, 2.259, 13.914], ["Ru", 3.173, 2.952, 14.018], ["Al", 0.673, 3.65, 14.154], ["Ru", 7.128, 4.334, 14.199], ["Al", 4.648, 5.01, 14.314], ["Ru", 2.155, 5.738, 14.427], ["Al", -0.332, 6.398, 14.553], ["Ru", 6.123, 7.112, 14.605], ["Al", 3.63, 7.836, 14.745], ["Ru", 1.142, 8.517, 14.832], ["Al", -1.343, 9.234, 15.001], ["Ru", 5.125, 9.928, 15.019], ["Al", 2.64, 10.62, 15.132], ["Ru", 0.163, 11.319, 15.24], ["Al", -2.328, 12.013, 15.348], ["Ru", 4.139, 12.713, 15.404], ["Al", 1.652, 13.396, 15.529], ["Ru", -0.837, 14.096, 15.634], ["Al", 5.625, 14.806, 15.749], ["Ru", 6.128, 0.561, 15.805], ["Al", 3.643, 1.263, 15.925]], "upper_crystal": {"fills_the_heights_above_A": 15.975, "vectors_A": [[-8.9491, 0.0, 0.0], [2.983, -14.9152, 0.0], [3.9774, 1.3921, 0.1989]], "atoms_A": [["Ru", 6.129, 0.567, 15.826], ["Al", 3.643, 1.263, 15.925]]}}, "notes_on_the_results": {"doubts": ["The host has changed its form, which the added resistance includes. With the guests taken out again, r²SCAN relaxes it to 1.72 eV a repeat above the clean form, where it has 1.14 fΩ m² against the clean form's 1.34.", "The segregation energy counts from the guest as an added atom in the bulk. "]}, "run_times": ["search for the boundary's low forms, on the learned potentials NEP89, PET-MAD-XS and PET-MAD, 5 runs: 7,586 to 7,756 s each on 32 vCPUs (AMD EPYC, Intel Xeon).", "anneals by molecular dynamics, and relaxations with a learned potential, and not DFT, 3 runs (310 to 318 atoms): 747 to 779 s each on one shared H100.", "r²SCAN relaxation of a form of the boundary, in our DFT code, 15 runs (310 to 318 atoms): 18 to 29 s each on one H100.", "r²SCAN single points of the grains' perfect crystals, in our DFT code, 2 runs (2 atoms): 7 to 11 s each on one H200.", "r²SCAN relaxation of a form of the boundary, in our DFT code, 4 runs (310 to 318 atoms): 182 to 433 s each on 32 vCPUs (AMD EPYC, Intel Xeon).", "r²SCAN relaxation of the clean boundary, in our DFT code (310 atoms): 16 s on one H200.", "relaxations of the guest in the perfect crystal's holes, on the learned potential PET-MAD (145 atoms): 123 s on 32 vCPUs (AMD EPYC).", "r²SCAN relaxation of the guest in the perfect crystal, in our DFT code, 2 runs (145 atoms): 129 to 257 s each on 16 vCPUs (AMD EPYC, Intel Xeon).", "r²SCAN single point of the perfect supercell, in our DFT code, 2 runs (144 atoms): 10 to 57 s each on one H200.", "r²SCAN single point of the guest in the perfect crystal, in our DFT code (145 atoms): 65 s on one H100.", "PBEsol relaxation of the bulk, in our DFT code (2 atoms): 6 s on 16 vCPUs (AMD EPYC).", "PBEsol single point of the guest in the perfect crystal, in our DFT code (145 atoms): 35 s on one H100.", "PBEsol single point of the perfect supercell, in our DFT code (144 atoms): 30 s on one H200.", "RPBE relaxation of the bulk, in our DFT code (2 atoms): 6 s on 16 vCPUs (AMD EPYC).", "RPBE single point of the guest in the perfect crystal, in our DFT code (145 atoms): 43 s on one H100.", "RPBE single point of the perfect supercell, in our DFT code (144 atoms): 30 s on one H200.", "r²SCAN single point of the bicrystal with its guests, in our DFT code (314 atoms): 165 s on one H100.", "PBEsol single point of the bicrystal with its guests, in our DFT code (314 atoms): 75 s on one H100.", "PBEsol single points of the grains' perfect crystals, in our DFT code (2 atoms): 10 s on one H200.", "RPBE single point of the bicrystal with its guests, in our DFT code (314 atoms): 71 s on one H100.", "RPBE single points of the grains' perfect crystals, in our DFT code (2 atoms): 10 s on one H200.", "r²SCAN single point of the bicrystal, in our DFT code (310 atoms): 264 s on one H100.", "PBEsol single point of the bicrystal, in our DFT code (310 atoms): 63 s on one H200.", "RPBE single point of the bicrystal, in our DFT code (310 atoms): 69 s on one H200.", "r²SCAN transmission in our DFT code, 2 runs (456 to 460 atoms): 805 to 817 s each on one H100.", "PBEsol transmission in our DFT code (460 atoms): 714 s on one H100.", "LAK transmission in our DFT code (460 atoms): 925 s on one H100.", "r²SCAN transmission in our DFT code (458 atoms): 410 s on one H200.", "PBEsol transmission in our DFT code (458 atoms): 364 s on one H200.", "LAK transmission in our DFT code (458 atoms): 441 s on one H200.", "r²SCAN relaxation of the boundary with its guests taken out again, in our DFT code (306 atoms): 22 s on one H100."]}